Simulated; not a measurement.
{"step": "BH2OC(CH3)(CHC(CH3)(O))* → acac* + BH2*", "abbreviations": {"acac": "acetylacetonate, C5H7O2"}, "face": "Rh(211)", "about": "Part of a network of reactions for the thermal atomic layer deposition of Rh on itself. The slab was cut from the crystal at rev-vdW-DF2's lattice (a = 3.811 Å), and is 8.4 Å thick, with its lowest 50% of atoms held. It has (111) terraces three atoms wide, between (100) steps. In rev-vdW-DF2's tests of this slab with Cl, CO and an adatom, a finer k-mesh than the energies' moved an energy of adsorption by up to 0.02 eV (1.3%), a wider cell (where the site was the same) by 0.006 eV (0.4%), and more held layers by 0.03 eV (1.7%), where the percentages are of those energies' mean size. The clean slab has no moment in rev-vdW-DF2, but r²SCAN+rVV10 has a magnetic state that is 2 meV an atom lower, which isn't used.", "method": "Plane-wave PAW DFT in our DFT code. rev-vdW-DF2 made the structures and vibrations, from starts that learned potentials proposed, and r²SCAN+rVV10, optB88-vdW and RPBE are single points on those structures. optB88-vdW is close kin to rev-vdW-DF2, so their agreement shows little, and RPBE has no dispersion, so it binds large fragments too weakly. A star marks what is adsorbed. Each fragment is alone in its cell on a clean face, where a film that grows is crowded and rough. Energies are electronic, with no zero-point energy unless they say so. The slab is Rh72, with its lowest 36 atoms held, in a cell of 1.07 nm² by 25 Å, with a dipole correction. Its k-mesh is 2×2 shifted for structures and 3×3 for energies, which are extrapolated from a Gaussian smearing of 0.2 eV. Each energy had a search for lower electronic states. rev-vdW-DF2's also tested for a magnet, and the other methods have spin only where it found one. Wavenumbers are with the slab held still, so by the reduced mass the stretch of a bond to one of its atoms is too low, by up to about half where that atom is much the lighter. Reactants and products are each at their lowest found, and apart, from runs that aren't among those timed here. Free molecules and solids were relaxed in rev-vdW-DF2 too, in cells and meshes of their own, and each method has one cutoff for them and the slab. Atoms count as bonded within 1.22 times the sum of their covalent radii plus 0.1 Å, and hollows of different stacking aren't told apart.", "search": "The learned potential PET-MAD began 18 scans and 40 guesses with the bonds half made, and refined the lowest, which it also tried at 24 other places. Another learned potential climbed from 32 copies of the lowest tops. DFT tried 2 of the lowest paths, and a lower one may exist. Moves between sites and conformers are taken to be faster than the step. One calculator jumped between all these structures, which is the likely cause of any warning on its trajectory's energy.", "known_errors": ["Against 15 barriers of small molecules on Ru, Rh, Ir and NiAl, derived from measurements (three are those of functionals that match molecular beams, one of them RPBE), the mean absolute error was 0.41 eV (46% of the mean size) in rev-vdW-DF2, 0.50 (55%) in r²SCAN+rVV10, 0.35 (39%) in optB88-vdW and 0.16 (18%) in RPBE. On average rev-vdW-DF2 put the 7 from the gas 0.56 eV (77%) too low, the 5 splittings on the surface 0.29 eV (31%) too low and the 3 recombinations 0.28 eV (22%) too high. In rev-vdW-DF2, 29 differences between them of over 0.2 eV (0.87 on average) were 58% off, and 86% had the right sign. So rev-vdW-DF2 missed our pass mark (0.2 eV and 25%, with differences under 50% off and 85% right in sign). RPBE met it. Trends between faces are barely tested. No measured case had a halogen, a precursor or a large ligand, or was on Mo or a silicide.", "A random 162 steps were searched again on PET-MAD alone, about three times as hard and from another seed. In rev-vdW-DF2 its top was over 0.1 eV lower (about 14% of a typical barrier) in 24, and that much higher in 11. Only 10 of the lower ones were converged saddles that lead to the products, and those were at most 0.5 eV lower.", "As a test of the program alone, VASP made r²SCAN+rVV10 single points on the same structures for 1099 steps of smaller fragments without spin. Its barriers differed from our DFT code's by a mean 0.004 eV (0.6% of their mean size), and by at most 0.03."], "outcome": "The top is a saddle that was converged on DFT's forces, with a negative curvature along its mode. DFT relaxations from its two sides gave the structures before and after it. Those could stop at 0.05 eV/Å, so either may be a shelf and no true minimum.", "top_above_the_reactants_eV": {"rev-vdW-DF2": 0.86, "r²SCAN+rVV10": 0.91, "optB88-vdW": 0.96, "RPBE": 0.69, "range": "0.27 eV, 32% of their mean size (0.10 eV without RPBE)"}, "top_above_the_free_molecule_eV": {"rev-vdW-DF2": -1.73, "r²SCAN+rVV10": -2.31, "optB88-vdW": -1.47, "RPBE": 0.23, "range": "2.54 eV, 177% of their mean size (0.84 eV without RPBE)", "signs": "differ, but only by RPBE's"}, "reaction_energy_eV": {"rev-vdW-DF2": 0.04, "r²SCAN+rVV10": 0.04, "optB88-vdW": 0.07, "RPBE": -0.41, "range": "0.48 eV, 343% of their mean size (0.03 eV without RPBE)", "signs": "differ, but only by RPBE's"}, "rates": {"about": "By transition-state theory, at kT/h over the highest in free energy of the top and the two sides, with no tunnelling, diffusion or count of equivalent paths. Where two fragments meet, a constant is per site, and is to be multiplied by both coverages. The adsorbate's atoms vibrate harmonically on a rigid slab, with imaginary modes and those under 50 cm⁻¹ raised to that, which understates the entropy of what is loosely bound.", "°C": [200, 300, 400], "forward": {"rev-vdW-DF2_zero_point_change_to_the_top_eV": -0.07, "rev-vdW-DF2_prefactor_over_the_top_at_300_°C_per_s": "1.5e+13", "log10_rate_constant_per_s": {"rev-vdW-DF2": [4.7, 6.2, 7.3], "r²SCAN+rVV10": [4.1, 5.7, 6.9], "optB88-vdW": [3.6, 5.3, 6.5], "RPBE": [6.4, 7.6, 8.5], "range": [2.8, 2.3, 2.0], "range_without_RPBE": [1.1, 0.9, 0.8]}}, "backward": {"rev-vdW-DF2_zero_point_change_to_the_top_eV": -0.02, "rev-vdW-DF2_prefactor_over_the_top_at_300_°C_per_s": "9.8e+11", "log10_rate_constant_per_s": {"rev-vdW-DF2": [3.6, 5.0, 6.1], "r²SCAN+rVV10": [3.0, 4.6, 5.7], "optB88-vdW": [2.7, 4.4, 5.5], "RPBE": [0.5, 2.5, 3.9], "range": [3.1, 2.5, 2.2], "range_without_RPBE": [0.9, 0.6, 0.6]}}, "from_the_gas": {"about": "Of an ideal gas that is trapped at every collision, and then either leaves or takes this step, on 15 sites a nm².", "collisions_per_site_and_s_at_10_Pa": [7600.0, 6900.0, 6400.0], "log10_chance_per_collision": {"rev-vdW-DF2": [0.0, 0.0, 0.0], "r²SCAN+rVV10": [0.0, 0.0, 0.0], "optB88-vdW": [0.0, 0.0, 0.0], "RPBE": [-6.4, -6.2, -6.0], "range": [6.4, 6.2, 6.0], "range_without_RPBE": [0.0, 0.0, 0.0]}}}, "in_rev-vdW-DF2": {"apart": {"BH2OC(CH3)(CHC(CH3)(O))*": "B to 2 Rh; H to 1 Rh (×2); C to 1 Rh (×3); O to 2 Rh", "BH2*": "B to 5 Rh; H to 2 Rh; H to 1 Rh", "acac*": "O to 1 Rh (×2); C to 1 Rh (×2)"}, "along_the_path": {"before": {"eV_against_the_top_on_the_structures_mesh": -0.72, "parting_B1–O4_Å": 1.44, "bonded": "B to 3 Rh; H to 1 Rh; H to 2 Rh; O to 1 Rh (×2); C to 1 Rh (×3)"}, "top": {"eV_against_the_top_on_the_structures_mesh": 0.0, "parting_B1–O4_Å": 2.18, "bonded": "B to 4 Rh; H to 1 Rh; H to 2 Rh; O to 1 Rh (×2); C to 1 Rh (×3)"}, "after": {"eV_against_the_top_on_the_structures_mesh": -0.33, "parting_B1–O4_Å": 3.06, "bonded": "B to 5 Rh; H to 1 Rh; H to 2 Rh; O to 1 Rh (×2); C to 1 Rh (×2)"}}, "at_the_top": {"bonds_to_the_slab_Å": {"B1–Rh(s)": [2.09, 2.1, 2.21, 2.28], "H2–Rh(s)": [1.72], "H3–Rh(s)": [1.87, 1.9], "O4–Rh(s)": [2.1], "C5–Rh(s)": [2.28], "C10–Rh(s)": [2.12], "C12–Rh(s)": [2.37], "O17–Rh(s)": [2.01]}, "own_bonds_Å": {"B1–H2": 1.38, "B1–H3": 1.41, "O4–C5": 1.37, "C5–C6": 1.51, "C5–C10": 1.5, "C10–C12": 1.43, "C12–C13": 1.51, "C12–O17": 1.32}, "bader_charge_e": -0.56, "bader_charges_e": {"B1": 0.67, "O4": -0.98, "C5": 0.5, "C6": 0.01, "C10": -0.1, "C12": 0.63, "C13": 0.03, "O17": -1.03}, "work_function_eV": {"clean": 5.15, "with_it": 4.7}, "d_band_centre_of_the_bonded_atoms_when_clean_eV": -1.73, "largest_move_of_a_slab_atom_Å": 0.15, "wavenumbers_cm-1": "229i 69 98 120 146 169 177 200 219 264 298 311 344 377 424 435 450 473 523 563 586 682 752 820 848 892 922 970 989 992 1062 1107 1150 1170 1293 1331 1348 1367 1396 1409 1413 1415 1432 1650 2898 2933 2974 2996 2998 3034 3038", "structure_Å": "B1 0.00 0.00 0.18; H2 0.15 -0.86 1.25; H3 -1.00 0.94 0.50; O4 1.44 1.28 1.19; C5 2.76 0.99 1.44; C6 3.02 -0.29 2.21; H7 2.62 -1.17 1.69; H8 4.09 -0.42 2.39; H9 2.50 -0.21 3.19; C10 3.44 2.25 1.89; H11 2.75 2.97 2.35; C12 4.83 2.43 2.19; C13 5.28 3.64 2.97; H14 4.52 4.43 2.99; H15 6.21 4.04 2.54; H16 5.50 3.33 4.01; O17 5.74 1.49 2.02; Rh(s) -0.78 1.41 -1.33; Rh(s) 1.31 -0.34 -1.41; Rh(s) -0.10 -2.10 0.09; Rh(s) -2.24 -0.39 0.06; Rh(s) 1.63 2.26 -0.67; Rh(s) 3.69 0.53 -0.58; Rh(s) 4.07 3.09 0.04; Rh(s) 6.15 1.35 0.06"}}, "notes": ["No barrier was sought between the gas and its adsorbed state."], "run_times": ["a search for a fragment's poses with the learned potential PET-MAD (89 atoms): 1,033 s on 16 vCPUs (AMD EPYC).", "a search for a step's saddles with the learned potential PET-MAD (89 atoms): 1,527 s on 16 vCPUs (Intel Xeon).", "rev-vdW-DF2 search for a saddle and its ends in our DFT code, with the learned potential PET-MAD choosing the steps (89 atoms): 2,955 s on 16 vCPUs (Intel Xeon).", "rev-vdW-DF2 relaxation of a slab in our DFT code (72 atoms): 34 s on 16 vCPUs (AMD EPYC).", "rev-vdW-DF2 single point on a slab in our DFT code, with a search for lower electronic states, 3 runs (72 to 89 atoms): 25 to 485 s each on 16 vCPUs (AMD EPYC).", "r²SCAN+rVV10 single point on a slab in our DFT code, with a search for lower electronic states, 2 runs (72 to 89 atoms): 122 to 431 s each on 16 vCPUs (AMD EPYC, Intel Xeon).", "optB88-vdW single point on a slab in our DFT code, with a search for lower electronic states, 2 runs (72 to 89 atoms): 38 to 54 s each on 16 vCPUs (AMD EPYC).", "RPBE single point on a slab in our DFT code, with a search for lower electronic states, 2 runs (72 to 89 atoms): 29 to 202 s each on 16 vCPUs (AMD EPYC, Intel Xeon).", "searches for saddles and their ends with a learned potential, and not DFT (89 atoms): 21 s on one shared H100.", "rev-vdW-DF2 force constants of an adsorbate by finite differences in our DFT code, 3 runs (89 atoms): 553 to 1,834 s each on 16 vCPUs (AMD EPYC, Intel Xeon)."]}